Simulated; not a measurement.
{"material": "amorphous Lu₀.₈Si₀.₂O₀.₉₇N₀.₄₂ on GaN", "family": "amorphous insulators on GaN and silicon carbide", "design": {"channel": "GaN", "host": "Lu", "guest": "Si", "share": 0.2, "nitrogen": 0.3}, "what": "one periodic stack of amorphous Lu₀.₈Si₀.₂O₀.₉₇N₀.₄₂ and GaN(0001), with two interfaces", "formula": "Ga120Lu38H18N142O51Si9", "method": "Quenched from the melt with the learned potential PET-MAD, and partly relaxed in r²SCAN with the channel's inner planes held. The barriers use this stack's line-up, HSE06 edges for the channel, and dielectric-dependent PBE0 edges for the vibrating glass. The channel is two mirrored halves, whose backs are capped with hydrogen and face each other across a gap.", "check_against_measurements": {"summary": "Barriers for holes were compared with 18 photoemission values from three groups, mostly of simple oxides on GaN. A change of insulator within one group's values was 0.63 eV off, against 1.03 eV for predicting no change, but among the metal oxides alone it was hardly better than predicting no change. Barriers for electrons failed the same check (1.6 eV off, no better than no change), and oxynitrides, the interface's own dipole and the other properties are unchecked.", "properties": {"barrier for holes": {"bar": "missed, with an error in a change of 0.63 eV, where 0.5 was allowed and predicting no change gives 1.03", "least_change_taken_as_resolved": "0.65 eV"}}, "failed": {"barrier for electrons": "an error in a change of 1.63 eV, against a bar of 0.50 and 1.60 for predicting no change"}}, "known_limit": "Against 12 measured cases on GaN and SiC, ten of this method's conduction edges were within about 0.8 eV, as often high as low. MgO's was about 3 eV too low, and that of an oxide of Al and Ti 1.5 eV too high. So a change in the barrier for electrons between insulators was no better than predicting none.", "caveats": ["By our own rule, a cell is partly crystallised if its cations' strongest Bragg peak is over half a perfect crystal's. Glassy ones have 0.15 to 0.4 of it, and some lie between.", "The hybrid's gaps of these glasses can miss those of real films by about 2 eV either way. Silica's is 9.9 eV against a measured 8.9 (Afanas'ev and Stesmans, 2000), and MgO's barriers on GaN are 2.3 eV for holes and 0.1 for electrons, against a measured 1.2 and 2.8 (Supardan and colleagues, 2019)."], "quench_ps": 13.8, "partly_crystallised": false, "strongest_bragg_peak_of_the_cations": 0.229, "barriers_ev": {"electrons": 0.895, "holes": 0.142}, "r2scan_gap_at_one_k_point_ev": 1.452, "largest_force_left_ev_angstrom": 0.088, "structure_from_learned_potential": {"lattice_angstrom": [[9.567, 5.524, 0.0], [-9.567, 5.524, 0.0], [0.0, 0.0, 47.137]], "sites_fractional": [["Ga", 0.9931, 0.4887, 0.5925], ["Ga", 0.166, 0.8406, 0.5953], ["Ga", 0.0041, 0.0225, 0.5987], ["Ga", 0.17, 0.3327, 0.5875], ["Ga", 0.3257, 0.6726, 0.5955], ["Ga", 0.3424, 0.1631, 0.5969], ["Ga", 0.4957, 0.4978, 0.5937], ["Ga", 0.6604, 0.8205, 0.6012], ["Ga", 0.5033, 0.0018, 0.5995], ["Ga", 0.6693, 0.3452, 0.5949], ["Ga", 0.8447, 0.6763, 0.5959], ["Ga", 0.8269, 0.1616, 0.5878], ["N", 0.1571, 0.6651, 0.5817], ["N", 0.338, 0.9959, 0.5814], ["N", 0.1753, 0.169, 0.5811], ["N", 0.3302, 0.506, 0.5812], ["N", 0.5008, 0.8325, 0.5835], ["N", 0.499, 0.3335, 0.5807], ["N", 0.6698, 0.6645, 0.5826], ["N", 0.8261, 0.9935, 0.5828], ["N", 0.6663, 0.1738, 0.5819], ["N", 0.837, 0.5063, 0.5808], ["N", 0.0025, 0.8496, 0.5828], ["N", 0.999, 0.3253, 0.5791], ["Ga", 0.1662, 0.6676, 0.5402], ["Ga", 0.3344, 0.9993, 0.5406], ["Ga", 0.1678, 0.164, 0.5395], ["Ga", 0.3351, 0.503, 0.5391], ["Ga", 0.5014, 0.8343, 0.5417], ["Ga", 0.4992, 0.3328, 0.5399], ["Ga", 0.6679, 0.6674, 0.541], ["Ga", 0.8322, 0.9958, 0.5404], ["Ga", 0.6635, 0.1669, 0.5397], ["Ga", 0.8329, 0.5013, 0.5397], ["Ga", 0.0005, 0.8354, 0.541], ["Ga", 0.9998, 0.3334, 0.5375], ["N", 0.0, 0.5, 0.5266], ["N", 0.1667, 0.8333, 0.5266], ["N", 0.0, 0.0, 0.5266], ["N", 0.1667, 0.3333, 0.5266], ["N", 0.3333, 0.6667, 0.5266], ["N", 0.3333, 0.1667, 0.5266], ["N", 0.5, 0.5, 0.5266], ["N", 0.6667, 0.8333, 0.5266], ["N", 0.5, 0.0, 0.5266], ["N", 0.6667, 0.3333, 0.5266], ["N", 0.8333, 0.6667, 0.5266], ["N", 0.8333, 0.1667, 0.5266], ["Ga", 0.0, 0.5, 0.485], ["Ga", 0.1667, 0.8333, 0.485], ["Ga", 0.0, 0.0, 0.485], ["Ga", 0.1667, 0.3333, 0.485], ["Ga", 0.3333, 0.6667, 0.485], ["Ga", 0.3333, 0.1667, 0.485], ["Ga", 0.5, 0.5, 0.485], ["Ga", 0.6667, 0.8333, 0.485], ["Ga", 0.5, 0.0, 0.485], ["Ga", 0.6667, 0.3333, 0.485], ["Ga", 0.8333, 0.6667, 0.485], ["Ga", 0.8333, 0.1667, 0.485], ["N", 0.1667, 0.6667, 0.4715], ["N", 0.3333, 1.0, 0.4715], ["N", 0.1667, 0.1667, 0.4715], ["N", 0.3333, 0.5, 0.4715], ["N", 0.5, 0.8333, 0.4715], ["N", 0.5, 0.3333, 0.4715], ["N", 0.6667, 0.6667, 0.4715], ["N", 0.8333, 1.0, 0.4715], ["N", 0.6667, 0.1667, 0.4715], ["N", 0.8333, 0.5, 0.4715], ["N", 0.0, 0.8333, 0.4715], ["N", 1.0, 0.3333, 0.4715], ["Ga", 0.1667, 0.6667, 0.4299], ["Ga", 0.3333, 1.0, 0.4299], ["Ga", 0.1667, 0.1667, 0.4299], ["Ga", 0.3333, 0.5, 0.4299], ["Ga", 0.5, 0.8333, 0.4299], ["Ga", 0.5, 0.3333, 0.4299], ["Ga", 0.6667, 0.6667, 0.4299], ["Ga", 0.8333, 1.0, 0.4299], ["Ga", 0.6667, 0.1667, 0.4299], ["Ga", 0.8333, 0.5, 0.4299], ["Ga", 0.0, 0.8333, 0.4299], ["Ga", 1.0, 0.3333, 0.4299], ["N", 0.0, 0.5, 0.4164], ["N", 0.1667, 0.8333, 0.4164], ["N", 0.0, 0.0, 0.4164], ["N", 0.1667, 0.3333, 0.4164], ["N", 0.3333, 0.6667, 0.4164], ["N", 0.3333, 0.1667, 0.4164], ["N", 0.5, 0.5, 0.4164], ["N", 0.6667, 0.8333, 0.4164], ["N", 0.5, 0.0, 0.4164], ["N", 0.6667, 0.3333, 0.4164], ["N", 0.8333, 0.6667, 0.4164], ["N", 0.8333, 0.1667, 0.4164], ["Ga", 0.0, 0.5, 0.3748], ["Ga", 0.1667, 0.8333, 0.3748], ["Ga", 0.0, 0.0, 0.3748], ["Ga", 0.1667, 0.3333, 0.3748], ["Ga", 0.3333, 0.6667, 0.3748], ["Ga", 0.3333, 0.1667, 0.3748], ["Ga", 0.5, 0.5, 0.3748], ["Ga", 0.6667, 0.8333, 0.3748], ["Ga", 0.5, 0.0, 0.3748], ["Ga", 0.6667, 0.3333, 0.3748], ["Ga", 0.8333, 0.6667, 0.3748], ["Ga", 0.8333, 0.1667, 0.3748], ["N", 0.1667, 0.6667, 0.3613], ["N", 0.3333, 1.0, 0.3613], ["N", 0.1667, 0.1667, 0.3613], ["N", 0.3333, 0.5, 0.3613], ["N", 0.5, 0.8333, 0.3613], ["N", 0.5, 0.3333, 0.3613], ["N", 0.6667, 0.6667, 0.3613], ["N", 0.8333, 1.0, 0.3613], ["N", 0.6667, 0.1667, 0.3613], ["N", 0.8333, 0.5, 0.3613], ["N", 0.0, 0.8333, 0.3613], ["N", 1.0, 0.3333, 0.3613], ["H", 0.3333, 1.0, 0.3396], ["H", 0.1667, 0.1667, 0.3396], ["H", 0.3333, 0.5, 0.3396], ["H", 0.5, 0.8333, 0.3396], ["H", 0.6667, 0.6667, 0.3396], ["H", 0.6667, 0.1667, 0.3396], ["H", 0.8333, 0.5, 0.3396], ["H", 0.0, 0.8333, 0.3396], ["H", 1.0, 0.3333, 0.3396], ["Ga", 0.9952, 0.4966, 0.0002], ["Ga", 0.1638, 0.8363, 0.0014], ["Ga", 0.9946, 0.9931, 0.0066], ["Ga", 0.162, 0.3361, 0.9961], ["Ga", 0.3444, 0.661, 0.0042], ["Ga", 0.3302, 0.1681, 0.9948], ["Ga", 0.492, 0.5104, 0.0018], ["Ga", 0.6432, 0.8078, 1.0], ["Ga", 0.4867, 0.9859, 0.9971], ["Ga", 0.6599, 0.3275, 0.9983], ["Ga", 0.8254, 0.6707, 0.999], ["Ga", 0.8286, 0.1632, 0.9999], ["N", 0.1691, 0.6659, 0.0117], ["N", 0.3319, 0.0048, 0.0127], ["N", 0.1619, 0.1654, 0.0112], ["N", 0.3203, 0.4871, 0.0167], ["N", 0.4981, 0.8356, 0.0163], ["N", 0.4947, 0.3364, 0.011], ["N", 0.6647, 0.6614, 0.0168], ["N", 0.8208, 0.9876, 0.0112], ["N", 0.6577, 0.1588, 0.0121], ["N", 0.8268, 0.4991, 0.012], ["N", 0.9946, 0.8279, 0.016], ["N", 0.9947, 0.3294, 0.0135], ["Ga", 0.1669, 0.6664, 0.0548], ["Ga", 0.3345, 0.0019, 0.0542], ["Ga", 0.1692, 0.1693, 0.0543], ["Ga", 0.3318, 0.4978, 0.0567], ["Ga", 0.5006, 0.8351, 0.0564], ["Ga", 0.4995, 0.3338, 0.0538], ["Ga", 0.6671, 0.6663, 0.0565], ["Ga", 0.8298, 0.9982, 0.0551], ["Ga", 0.6647, 0.1652, 0.054], ["Ga", 0.8316, 0.4998, 0.0541], ["Ga", 0.9989, 0.831, 0.0566], ["Ga", 0.0005, 0.3332, 0.0546], ["N", 0.0, 0.5, 0.0687], ["N", 0.1667, 0.8333, 0.0687], ["N", 0.0, 0.0, 0.0687], ["N", 0.1667, 0.3333, 0.0687], ["N", 0.3333, 0.6667, 0.0687], ["N", 0.3333, 0.1667, 0.0687], ["N", 0.5, 0.5, 0.0687], ["N", 0.6667, 0.8333, 0.0687], ["N", 0.5, 0.0, 0.0687], ["N", 0.6667, 0.3333, 0.0687], ["N", 0.8333, 0.6667, 0.0687], ["N", 0.8333, 0.1667, 0.0687], ["Ga", 0.0, 0.5, 0.1102], ["Ga", 0.1667, 0.8333, 0.1102], ["Ga", 0.0, 0.0, 0.1102], ["Ga", 0.1667, 0.3333, 0.1102], ["Ga", 0.3333, 0.6667, 0.1102], ["Ga", 0.3333, 0.1667, 0.1102], ["Ga", 0.5, 0.5, 0.1102], ["Ga", 0.6667, 0.8333, 0.1102], ["Ga", 0.5, 0.0, 0.1102], ["Ga", 0.6667, 0.3333, 0.1102], ["Ga", 0.8333, 0.6667, 0.1102], ["Ga", 0.8333, 0.1667, 0.1102], ["N", 0.1667, 0.6667, 0.1238], ["N", 0.3333, 1.0, 0.1238], ["N", 0.1667, 0.1667, 0.1238], ["N", 0.3333, 0.5, 0.1238], ["N", 0.5, 0.8333, 0.1238], ["N", 0.5, 0.3333, 0.1238], ["N", 0.6667, 0.6667, 0.1238], ["N", 0.8333, 1.0, 0.1238], ["N", 0.6667, 0.1667, 0.1238], ["N", 0.8333, 0.5, 0.1238], ["N", 0.0, 0.8333, 0.1238], ["N", 1.0, 0.3333, 0.1238], ["Ga", 0.1667, 0.6667, 0.1653], ["Ga", 0.3333, 1.0, 0.1653], ["Ga", 0.1667, 0.1667, 0.1653], ["Ga", 0.3333, 0.5, 0.1653], ["Ga", 0.5, 0.8333, 0.1653], ["Ga", 0.5, 0.3333, 0.1653], ["Ga", 0.6667, 0.6667, 0.1653], ["Ga", 0.8333, 1.0, 0.1653], ["Ga", 0.6667, 0.1667, 0.1653], ["Ga", 0.8333, 0.5, 0.1653], ["Ga", 0.0, 0.8333, 0.1653], ["Ga", 1.0, 0.3333, 0.1653], ["N", 0.0, 0.5, 0.1789], ["N", 0.1667, 0.8333, 0.1789], ["N", 0.0, 0.0, 0.1789], ["N", 0.1667, 0.3333, 0.1789], ["N", 0.3333, 0.6667, 0.1789], ["N", 0.3333, 0.1667, 0.1789], ["N", 0.5, 0.5, 0.1789], ["N", 0.6667, 0.8333, 0.1789], ["N", 0.5, 0.0, 0.1789], ["N", 0.6667, 0.3333, 0.1789], ["N", 0.8333, 0.6667, 0.1789], ["N", 0.8333, 0.1667, 0.1789], ["Ga", 0.0, 0.5, 0.2204], ["Ga", 0.1667, 0.8333, 0.2204], ["Ga", 0.0, 0.0, 0.2204], ["Ga", 0.1667, 0.3333, 0.2204], ["Ga", 0.3333, 0.6667, 0.2204], ["Ga", 0.3333, 0.1667, 0.2204], ["Ga", 0.5, 0.5, 0.2204], ["Ga", 0.6667, 0.8333, 0.2204], ["Ga", 0.5, 0.0, 0.2204], ["Ga", 0.6667, 0.3333, 0.2204], ["Ga", 0.8333, 0.6667, 0.2204], ["Ga", 0.8333, 0.1667, 0.2204], ["N", 0.1667, 0.6667, 0.234], ["N", 0.3333, 1.0, 0.234], ["N", 0.1667, 0.1667, 0.234], ["N", 0.3333, 0.5, 0.234], ["N", 0.5, 0.8333, 0.234], ["N", 0.5, 0.3333, 0.234], ["N", 0.6667, 0.6667, 0.234], ["N", 0.8333, 1.0, 0.234], ["N", 0.6667, 0.1667, 0.234], ["N", 0.8333, 0.5, 0.234], ["N", 0.0, 0.8333, 0.234], ["N", 1.0, 0.3333, 0.234], ["H", 0.3333, 1.0, 0.2556], ["H", 0.1667, 0.1667, 0.2556], ["H", 0.3333, 0.5, 0.2556], ["H", 0.5, 0.8333, 0.2556], ["H", 0.6667, 0.6667, 0.2556], ["H", 0.6667, 0.1667, 0.2556], ["H", 0.8333, 0.5, 0.2556], ["H", 0.0, 0.8333, 0.2556], ["H", 1.0, 0.3333, 0.2556], ["O", 0.8822, 0.8872, 0.6973], ["Lu", 0.2488, 0.2191, 0.66], ["N", 0.4653, 0.5625, 0.7049], ["Lu", 0.9872, 0.3468, 0.936], ["N", 0.982, 0.2158, 0.7602], ["O", 0.4808, 0.823, 0.6848], ["Si", 0.742, 0.2156, 0.8747], ["N", 0.507, 0.6646, 0.7789], ["O", 0.1463, 0.8293, 0.6346], ["O", 0.7191, 0.9338, 0.9211], ["N", 0.6539, 0.7871, 0.6411], ["N", 0.494, 0.6571, 0.9734], ["O", 0.1939, 0.7233, 0.9256], ["O", 0.7489, 0.7142, 0.9042], ["Lu", 0.0892, 0.3658, 0.8546], ["O", 0.3088, 0.7134, 0.8748], ["O", 0.446, 0.088, 0.8267], ["Lu", 0.4304, 0.6305, 0.6577], ["N", 0.9648, 0.5993, 0.7323], ["Lu", 0.2134, 0.447, 0.7093], ["O", 0.8766, 0.219, 0.8586], ["O", 0.8742, 0.6881, 0.6362], ["O", 0.0622, 0.1152, 0.9127], ["O", 0.2697, 0.2009, 0.8628], ["O", 0.7921, 0.2457, 0.9076], ["Lu", 0.8416, 0.7098, 0.7221], ["Lu", 0.5186, 0.4544, 0.7694], ["O", 0.2167, 0.4022, 0.665], ["N", 0.1351, 0.2119, 0.7157], ["Lu", 0.9897, 0.2812, 0.6574], ["O", 0.9738, 0.4274, 0.6299], ["O", 0.7998, 0.1918, 0.803], ["Lu", 0.6516, 0.8134, 0.8839], ["Si", 0.9669, 0.2787, 0.7919], ["O", 0.2764, 0.9405, 0.8748], ["O", 0.0565, 0.5402, 0.8512], ["Lu", 0.6447, 0.2514, 0.8148], ["O", 0.8406, 0.1708, 0.9608], ["N", 0.4568, 0.6417, 0.9077], ["Lu", 0.4887, 0.7516, 0.7246], ["O", 0.126, 0.8595, 0.9646], ["O", 0.438, 0.0871, 0.6959], ["O", 0.4604, 0.3445, 0.6768], ["O", 0.464, 0.3333, 0.732], ["Si", 0.1466, 0.243, 0.7517], ["O", 0.287, 0.6686, 0.6346], ["Lu", 0.2862, 0.954, 0.9343], ["Lu", 0.8963, 0.9057, 0.9301], ["Lu", 0.4377, 0.1616, 0.8706], ["O", 0.9725, 0.66, 0.8137], ["N", 0.0206, 0.0991, 0.6372], ["Lu", 0.2715, 0.5919, 0.7763], ["O", 0.4897, 0.1327, 0.9151], ["O", 0.1759, 0.0177, 0.6808], ["O", 0.2609, 0.4118, 0.7569], ["O", 0.9757, 0.4964, 0.9611], ["O", 0.2086, 0.1552, 0.7683], ["O", 0.3272, 0.5082, 0.8536], ["Lu", 0.5467, 0.216, 0.6585], ["Si", 0.1443, 0.7205, 0.7243], ["Lu", 0.3215, 0.9343, 0.6643], ["N", 0.4493, 0.9217, 0.9578], ["Lu", 0.2539, 0.2919, 0.9263], ["Lu", 0.2293, 0.1778, 0.8144], ["N", 0.7056, 0.5133, 0.6989], ["Lu", 0.0869, 0.6223, 0.6517], ["Si", 0.6849, 0.7759, 0.7722], ["N", 0.3429, 0.1814, 0.9538], ["N", 0.5343, 0.4002, 0.9169], ["Si", 0.3249, 0.5794, 0.8844], ["O", 0.6716, 0.3844, 0.7812], ["N", 0.2594, 0.6623, 0.735], ["Lu", 0.1173, 0.7138, 0.8848], ["Lu", 0.8811, 0.7987, 0.8229], ["N", 0.1809, 0.3792, 0.9572], ["Lu", 0.2755, 0.0847, 0.722], ["Lu", 0.3621, 0.7005, 0.9429], ["Lu", 0.7633, 0.0173, 0.8328], ["O", 0.7031, 0.8698, 0.7433], ["N", 0.3583, 0.1434, 0.6352], ["Lu", 0.8907, 0.0719, 0.7203], ["O", 0.0833, 0.9685, 0.8292], ["N", 0.0315, 0.4604, 0.7947], ["Lu", 0.3982, 0.8772, 0.8434], ["O", 0.9124, 0.568, 0.9007], ["O", 0.7708, 0.8808, 0.7993], ["Si", 0.5069, 0.2615, 0.9374], ["O", 0.6811, 0.3912, 0.6331], ["O", 0.8578, 0.9299, 0.8589], ["N", 0.5391, 0.0268, 0.6384], ["N", 0.8147, 0.7169, 0.9603], ["Lu", 0.6603, 0.9677, 0.6632], ["O", 0.0662, 0.2465, 0.8156], ["O", 0.1744, 0.444, 0.8974], ["Lu", 0.6536, 0.076, 0.9361], ["Lu", 0.6708, 0.5594, 0.652], ["Lu", 0.6024, 0.6059, 0.9374], ["Lu", 0.5074, 0.5957, 0.8268], ["Lu", 0.0867, 0.0099, 0.8746], ["O", 0.4719, 0.4952, 0.632], ["Lu", 0.8721, 0.5526, 0.7749], ["O", 0.0304, 0.4594, 0.687], ["O", 0.163, 0.7465, 0.6891], ["O", 0.559, 0.8157, 0.8406], ["Lu", 0.7183, 0.5126, 0.8828], ["Si", 0.5234, 0.4409, 0.7049], ["O", 0.2415, 0.7112, 0.8129], ["Lu", 0.9736, 0.669, 0.9416], ["O", 0.6329, 0.2822, 0.9591], ["O", 0.1744, 0.8719, 0.7365], ["N", 0.8143, 0.1691, 0.6892], ["O", 0.6942, 0.6286, 0.8462], ["Lu", 0.9851, 0.9024, 0.658], ["N", 0.7615, 0.6726, 0.7672], ["O", 0.0486, 0.8572, 0.9081], ["N", 0.6748, 0.3121, 0.8601], ["Lu", 0.8446, 0.4008, 0.707], ["O", 0.6224, 0.0463, 0.8675], ["O", 0.4271, 0.3843, 0.8094], ["Si", 0.0755, 0.5942, 0.8187]]}, "structure_after_r2scan": {"lattice_angstrom": [[9.567, 5.524, 0.0], [-9.567, 5.524, 0.0], [0.0, 0.0, 47.137]], "sites_fractional": [["Ga", 0.9951, 0.4888, 0.5927], ["Ga", 0.1684, 0.8408, 0.5959], ["Ga", 0.0063, 0.0231, 0.5988], ["Ga", 0.1716, 0.3328, 0.5886], ["Ga", 0.3285, 0.6732, 0.5956], ["Ga", 0.3452, 0.1638, 0.5973], ["Ga", 0.4989, 0.4987, 0.594], ["Ga", 0.6636, 0.8213, 0.6014], ["Ga", 0.5069, 0.0026, 0.5995], ["Ga", 0.6713, 0.3464, 0.5948], ["Ga", 0.8467, 0.6759, 0.5959], ["Ga", 0.8289, 0.163, 0.5886], ["N", 0.1593, 0.6653, 0.5819], ["N", 0.3397, 0.9959, 0.5816], ["N", 0.1774, 0.1697, 0.5812], ["N", 0.3323, 0.5062, 0.5815], ["N", 0.5032, 0.833, 0.5834], ["N", 0.5012, 0.3346, 0.5806], ["N", 0.6724, 0.6651, 0.5824], ["N", 0.8289, 0.9953, 0.5829], ["N", 0.6686, 0.1751, 0.5818], ["N", 0.8398, 0.5069, 0.5807], ["N", 0.005, 0.8494, 0.583], ["N", 0.0012, 0.3263, 0.5792], ["Ga", 0.1663, 0.6678, 0.5404], ["Ga", 0.3346, 0.9993, 0.5409], ["Ga", 0.1682, 0.1645, 0.5399], ["Ga", 0.335, 0.5028, 0.5395], ["Ga", 0.5016, 0.8345, 0.5419], ["Ga", 0.4993, 0.3328, 0.5401], ["Ga", 0.6682, 0.6675, 0.5411], ["Ga", 0.8322, 0.996, 0.5407], ["Ga", 0.664, 0.1671, 0.54], ["Ga", 0.8332, 0.5014, 0.5398], ["Ga", 0.0009, 0.8357, 0.5413], ["Ga", 0.0001, 0.3332, 0.5379], ["N", 0.0, 0.5, 0.5266], ["N", 0.1667, 0.8333, 0.5266], ["N", 0.0, 0.0, 0.5266], ["N", 0.1667, 0.3333, 0.5266], ["N", 0.3333, 0.6667, 0.5266], ["N", 0.3333, 0.1667, 0.5266], ["N", 0.5, 0.5, 0.5266], ["N", 0.6667, 0.8333, 0.5266], ["N", 0.5, 0.0, 0.5266], ["N", 0.6667, 0.3333, 0.5266], ["N", 0.8333, 0.6667, 0.5266], ["N", 0.8333, 0.1667, 0.5266], ["Ga", 0.0, 0.5, 0.485], ["Ga", 0.1667, 0.8333, 0.485], ["Ga", 0.0, 0.0, 0.485], ["Ga", 0.1667, 0.3333, 0.485], ["Ga", 0.3333, 0.6667, 0.485], ["Ga", 0.3333, 0.1667, 0.485], ["Ga", 0.5, 0.5, 0.485], ["Ga", 0.6667, 0.8333, 0.485], ["Ga", 0.5, 0.0, 0.485], ["Ga", 0.6667, 0.3333, 0.485], ["Ga", 0.8333, 0.6667, 0.485], ["Ga", 0.8333, 0.1667, 0.485], ["N", 0.1667, 0.6667, 0.4715], ["N", 0.3333, 1.0, 0.4715], ["N", 0.1667, 0.1667, 0.4715], ["N", 0.3333, 0.5, 0.4715], ["N", 0.5, 0.8333, 0.4715], ["N", 0.5, 0.3333, 0.4715], ["N", 0.6667, 0.6667, 0.4715], ["N", 0.8333, 1.0, 0.4715], ["N", 0.6667, 0.1667, 0.4715], ["N", 0.8333, 0.5, 0.4715], ["N", 0.0, 0.8333, 0.4715], ["N", 1.0, 0.3333, 0.4715], ["Ga", 0.1667, 0.6667, 0.4299], ["Ga", 0.3333, 1.0, 0.4299], ["Ga", 0.1667, 0.1667, 0.4299], ["Ga", 0.3333, 0.5, 0.4299], ["Ga", 0.5, 0.8333, 0.4299], ["Ga", 0.5, 0.3333, 0.4299], ["Ga", 0.6667, 0.6667, 0.4299], ["Ga", 0.8333, 1.0, 0.4299], ["Ga", 0.6667, 0.1667, 0.4299], ["Ga", 0.8333, 0.5, 0.4299], ["Ga", 0.0, 0.8333, 0.4299], ["Ga", 1.0, 0.3333, 0.4299], ["N", 0.0, 0.5, 0.4164], ["N", 0.1667, 0.8333, 0.4164], ["N", 0.0, 0.0, 0.4164], ["N", 0.1667, 0.3333, 0.4164], ["N", 0.3333, 0.6667, 0.4164], ["N", 0.3333, 0.1667, 0.4164], ["N", 0.5, 0.5, 0.4164], ["N", 0.6667, 0.8333, 0.4164], ["N", 0.5, 0.0, 0.4164], ["N", 0.6667, 0.3333, 0.4164], ["N", 0.8333, 0.6667, 0.4164], ["N", 0.8333, 0.1667, 0.4164], ["Ga", 0.0, 0.5, 0.3748], ["Ga", 0.1667, 0.8333, 0.3748], ["Ga", 0.0, 0.0, 0.3748], ["Ga", 0.1667, 0.3333, 0.3748], ["Ga", 0.3333, 0.6667, 0.3748], ["Ga", 0.3333, 0.1667, 0.3748], ["Ga", 0.5, 0.5, 0.3748], ["Ga", 0.6667, 0.8333, 0.3748], ["Ga", 0.5, 0.0, 0.3748], ["Ga", 0.6667, 0.3333, 0.3748], ["Ga", 0.8333, 0.6667, 0.3748], ["Ga", 0.8333, 0.1667, 0.3748], ["N", 0.1667, 0.6667, 0.3613], ["N", 0.3333, 1.0, 0.3613], ["N", 0.1667, 0.1667, 0.3613], ["N", 0.3333, 0.5, 0.3613], ["N", 0.5, 0.8333, 0.3613], ["N", 0.5, 0.3333, 0.3613], ["N", 0.6667, 0.6667, 0.3613], ["N", 0.8333, 1.0, 0.3613], ["N", 0.6667, 0.1667, 0.3613], ["N", 0.8333, 0.5, 0.3613], ["N", 0.0, 0.8333, 0.3613], ["N", 1.0, 0.3333, 0.3613], ["H", 0.3333, 1.0, 0.3396], ["H", 0.1667, 0.1667, 0.3396], ["H", 0.3333, 0.5, 0.3396], ["H", 0.5, 0.8333, 0.3396], ["H", 0.6667, 0.6667, 0.3396], ["H", 0.6667, 0.1667, 0.3396], ["H", 0.8333, 0.5, 0.3396], ["H", 0.0, 0.8333, 0.3396], ["H", 1.0, 0.3333, 0.3396], ["Ga", 0.9976, 0.498, 0.0007], ["Ga", 0.167, 0.8389, 0.0011], ["Ga", 0.9967, 0.9936, 0.0065], ["Ga", 0.165, 0.3364, 0.9963], ["Ga", 0.3448, 0.662, 0.004], ["Ga", 0.3342, 0.1696, 0.9945], ["Ga", 0.4952, 0.5126, 0.0016], ["Ga", 0.6457, 0.8089, 0.9996], ["Ga", 0.4913, 0.988, 0.9966], ["Ga", 0.6631, 0.3289, 0.9984], ["Ga", 0.8292, 0.6724, 0.9989], ["Ga", 0.8321, 0.1659, 0.9999], ["N", 0.1713, 0.668, 0.012], ["N", 0.3358, 0.0062, 0.0125], ["N", 0.1651, 0.1656, 0.0112], ["N", 0.3232, 0.4892, 0.0166], ["N", 0.4999, 0.836, 0.016], ["N", 0.4979, 0.3383, 0.0109], ["N", 0.6678, 0.6634, 0.0167], ["N", 0.8237, 0.9898, 0.0112], ["N", 0.661, 0.1608, 0.0122], ["N", 0.8292, 0.4999, 0.0123], ["N", 0.9981, 0.8293, 0.016], ["N", 0.998, 0.3313, 0.0137], ["Ga", 0.1673, 0.6669, 0.0547], ["Ga", 0.3351, 0.0022, 0.0539], ["Ga", 0.1695, 0.1693, 0.0542], ["Ga", 0.3319, 0.4979, 0.0565], ["Ga", 0.5008, 0.8353, 0.0561], ["Ga", 0.4997, 0.3341, 0.0536], ["Ga", 0.6674, 0.6665, 0.0564], ["Ga", 0.8299, 0.9983, 0.0548], ["Ga", 0.6648, 0.1653, 0.0539], ["Ga", 0.8316, 0.4999, 0.0541], ["Ga", 0.9992, 0.831, 0.0565], ["Ga", 0.0008, 0.3334, 0.0546], ["N", 0.0, 0.5, 0.0687], ["N", 0.1667, 0.8333, 0.0687], ["N", 0.0, 0.0, 0.0687], ["N", 0.1667, 0.3333, 0.0687], ["N", 0.3333, 0.6667, 0.0687], ["N", 0.3333, 0.1667, 0.0687], ["N", 0.5, 0.5, 0.0687], ["N", 0.6667, 0.8333, 0.0687], ["N", 0.5, 0.0, 0.0687], ["N", 0.6667, 0.3333, 0.0687], ["N", 0.8333, 0.6667, 0.0687], ["N", 0.8333, 0.1667, 0.0687], ["Ga", 0.0, 0.5, 0.1102], ["Ga", 0.1667, 0.8333, 0.1102], ["Ga", 0.0, 0.0, 0.1102], ["Ga", 0.1667, 0.3333, 0.1102], ["Ga", 0.3333, 0.6667, 0.1102], ["Ga", 0.3333, 0.1667, 0.1102], ["Ga", 0.5, 0.5, 0.1102], ["Ga", 0.6667, 0.8333, 0.1102], ["Ga", 0.5, 0.0, 0.1102], ["Ga", 0.6667, 0.3333, 0.1102], ["Ga", 0.8333, 0.6667, 0.1102], ["Ga", 0.8333, 0.1667, 0.1102], ["N", 0.1667, 0.6667, 0.1238], ["N", 0.3333, 1.0, 0.1238], ["N", 0.1667, 0.1667, 0.1238], ["N", 0.3333, 0.5, 0.1238], ["N", 0.5, 0.8333, 0.1238], ["N", 0.5, 0.3333, 0.1238], ["N", 0.6667, 0.6667, 0.1238], ["N", 0.8333, 1.0, 0.1238], ["N", 0.6667, 0.1667, 0.1238], ["N", 0.8333, 0.5, 0.1238], ["N", 0.0, 0.8333, 0.1238], ["N", 1.0, 0.3333, 0.1238], ["Ga", 0.1667, 0.6667, 0.1653], ["Ga", 0.3333, 1.0, 0.1653], ["Ga", 0.1667, 0.1667, 0.1653], ["Ga", 0.3333, 0.5, 0.1653], ["Ga", 0.5, 0.8333, 0.1653], ["Ga", 0.5, 0.3333, 0.1653], ["Ga", 0.6667, 0.6667, 0.1653], ["Ga", 0.8333, 1.0, 0.1653], ["Ga", 0.6667, 0.1667, 0.1653], ["Ga", 0.8333, 0.5, 0.1653], ["Ga", 0.0, 0.8333, 0.1653], ["Ga", 1.0, 0.3333, 0.1653], ["N", 0.0, 0.5, 0.1789], ["N", 0.1667, 0.8333, 0.1789], ["N", 0.0, 0.0, 0.1789], ["N", 0.1667, 0.3333, 0.1789], ["N", 0.3333, 0.6667, 0.1789], ["N", 0.3333, 0.1667, 0.1789], ["N", 0.5, 0.5, 0.1789], ["N", 0.6667, 0.8333, 0.1789], ["N", 0.5, 0.0, 0.1789], ["N", 0.6667, 0.3333, 0.1789], ["N", 0.8333, 0.6667, 0.1789], ["N", 0.8333, 0.1667, 0.1789], ["Ga", 0.0, 0.5, 0.2204], ["Ga", 0.1667, 0.8333, 0.2204], ["Ga", 0.0, 0.0, 0.2204], ["Ga", 0.1667, 0.3333, 0.2204], ["Ga", 0.3333, 0.6667, 0.2204], ["Ga", 0.3333, 0.1667, 0.2204], ["Ga", 0.5, 0.5, 0.2204], ["Ga", 0.6667, 0.8333, 0.2204], ["Ga", 0.5, 0.0, 0.2204], ["Ga", 0.6667, 0.3333, 0.2204], ["Ga", 0.8333, 0.6667, 0.2204], ["Ga", 0.8333, 0.1667, 0.2204], ["N", 0.1667, 0.6667, 0.234], ["N", 0.3333, 1.0, 0.234], ["N", 0.1667, 0.1667, 0.234], ["N", 0.3333, 0.5, 0.234], ["N", 0.5, 0.8333, 0.234], ["N", 0.5, 0.3333, 0.234], ["N", 0.6667, 0.6667, 0.234], ["N", 0.8333, 1.0, 0.234], ["N", 0.6667, 0.1667, 0.234], ["N", 0.8333, 0.5, 0.234], ["N", 0.0, 0.8333, 0.234], ["N", 1.0, 0.3333, 0.234], ["H", 0.3333, 1.0, 0.2556], ["H", 0.1667, 0.1667, 0.2556], ["H", 0.3333, 0.5, 0.2556], ["H", 0.5, 0.8333, 0.2556], ["H", 0.6667, 0.6667, 0.2556], ["H", 0.6667, 0.1667, 0.2556], ["H", 0.8333, 0.5, 0.2556], ["H", 0.0, 0.8333, 0.2556], ["H", 1.0, 0.3333, 0.2556], ["O", 0.8946, 0.8846, 0.6972], ["Lu", 0.255, 0.2188, 0.6614], ["N", 0.4762, 0.5624, 0.7046], ["Lu", 0.9971, 0.354, 0.9362], ["N", 0.9961, 0.2147, 0.76], ["O", 0.4879, 0.8232, 0.6852], ["Si", 0.7589, 0.2194, 0.8741], ["N", 0.5246, 0.6637, 0.7792], ["O", 0.153, 0.8308, 0.6352], ["O", 0.7324, 0.9386, 0.9215], ["N", 0.6579, 0.7871, 0.6409], ["N", 0.4986, 0.6567, 0.9731], ["O", 0.2043, 0.7233, 0.9258], ["O", 0.7623, 0.7179, 0.9039], ["Lu", 0.1091, 0.3614, 0.8548], ["O", 0.324, 0.7173, 0.8749], ["O", 0.4602, 0.0878, 0.8264], ["Lu", 0.4357, 0.6316, 0.6577], ["N", 0.9792, 0.6004, 0.7325], ["Lu", 0.2239, 0.4461, 0.7095], ["O", 0.894, 0.2238, 0.8583], ["O", 0.8797, 0.6875, 0.6359], ["O", 0.0763, 0.1147, 0.9119], ["O", 0.2806, 0.2042, 0.8618], ["O", 0.8067, 0.2509, 0.9071], ["Lu", 0.8525, 0.7096, 0.7229], ["Lu", 0.5399, 0.4552, 0.7696], ["O", 0.2234, 0.4032, 0.6651], ["N", 0.1502, 0.2121, 0.7153], ["Lu", 0.997, 0.2822, 0.6579], ["O", 0.9786, 0.4271, 0.63], ["O", 0.8149, 0.1928, 0.8028], ["Lu", 0.6669, 0.8205, 0.8838], ["Si", 0.9825, 0.2781, 0.7917], ["O", 0.292, 0.9445, 0.8751], ["O", 0.0755, 0.5365, 0.8517], ["Lu", 0.6583, 0.2521, 0.8142], ["O", 0.8472, 0.1783, 0.961], ["N", 0.4748, 0.6506, 0.9071], ["Lu", 0.5035, 0.7511, 0.7247], ["O", 0.1358, 0.8651, 0.9641], ["O", 0.45, 0.0897, 0.6958], ["O", 0.4685, 0.3453, 0.6771], ["O", 0.4755, 0.3327, 0.7323], ["Si", 0.1598, 0.2415, 0.7513], ["O", 0.2921, 0.6701, 0.6347], ["Lu", 0.2965, 0.9594, 0.9335], ["Lu", 0.9087, 0.9069, 0.9294], ["Lu", 0.4503, 0.166, 0.8699], ["O", 0.9905, 0.6583, 0.8148], ["N", 0.0254, 0.0986, 0.6373], ["Lu", 0.2884, 0.5901, 0.7764], ["O", 0.5018, 0.1387, 0.9146], ["O", 0.186, 0.0145, 0.6814], ["O", 0.2746, 0.4091, 0.7574], ["O", 0.9844, 0.5011, 0.9617], ["O", 0.2204, 0.1509, 0.7676], ["O", 0.3471, 0.5128, 0.8535], ["Lu", 0.5535, 0.2186, 0.6578], ["Si", 0.1586, 0.7192, 0.7248], ["Lu", 0.3328, 0.9317, 0.6651], ["N", 0.4608, 0.9288, 0.9573], ["Lu", 0.2618, 0.2929, 0.9261], ["Lu", 0.2454, 0.1749, 0.8134], ["N", 0.7158, 0.5133, 0.6995], ["Lu", 0.091, 0.622, 0.6521], ["Si", 0.7012, 0.7753, 0.7727], ["N", 0.3526, 0.183, 0.9534], ["N", 0.5451, 0.4048, 0.9167], ["Si", 0.3418, 0.5835, 0.884], ["O", 0.6914, 0.3821, 0.7795], ["N", 0.272, 0.6589, 0.7352], ["Lu", 0.1309, 0.7152, 0.8844], ["Lu", 0.8972, 0.7973, 0.8219], ["N", 0.1825, 0.3717, 0.9573], ["Lu", 0.2881, 0.0848, 0.7221], ["Lu", 0.3806, 0.7118, 0.9417], ["Lu", 0.782, 0.0199, 0.8327], ["O", 0.7202, 0.8655, 0.7431], ["N", 0.3632, 0.1448, 0.6354], ["Lu", 0.9056, 0.07, 0.7199], ["O", 0.1006, 0.9668, 0.8284], ["N", 0.049, 0.4601, 0.7947], ["Lu", 0.414, 0.8786, 0.8429], ["O", 0.9255, 0.5689, 0.9005], ["O", 0.7874, 0.8842, 0.7991], ["Si", 0.5168, 0.266, 0.9371], ["O", 0.6862, 0.3951, 0.6327], ["O", 0.876, 0.9312, 0.8585], ["N", 0.5483, 0.0282, 0.6382], ["N", 0.8254, 0.7218, 0.9604], ["Lu", 0.6682, 0.9683, 0.6635], ["O", 0.0807, 0.2435, 0.8153], ["O", 0.1947, 0.446, 0.8974], ["Lu", 0.6648, 0.0819, 0.9353], ["Lu", 0.6772, 0.5636, 0.6528], ["Lu", 0.6135, 0.6098, 0.9371], ["Lu", 0.5261, 0.5979, 0.8267], ["Lu", 0.1016, 0.0093, 0.8738], ["O", 0.478, 0.4964, 0.6322], ["Lu", 0.8916, 0.5531, 0.7754], ["O", 0.0357, 0.4597, 0.687], ["O", 0.1752, 0.7438, 0.6895], ["O", 0.5758, 0.8187, 0.8404], ["Lu", 0.732, 0.5146, 0.8826], ["Si", 0.5337, 0.4408, 0.7052], ["O", 0.2585, 0.7102, 0.8133], ["Lu", 0.9846, 0.6724, 0.9414], ["O", 0.6415, 0.2864, 0.9591], ["O", 0.1941, 0.8725, 0.7369], ["N", 0.8277, 0.1677, 0.6903], ["O", 0.7132, 0.6303, 0.8457], ["Lu", 0.9975, 0.9018, 0.6578], ["N", 0.7799, 0.6738, 0.7691], ["O", 0.062, 0.8569, 0.9075], ["N", 0.6888, 0.3135, 0.8597], ["Lu", 0.8524, 0.3978, 0.708], ["O", 0.6419, 0.0481, 0.868], ["O", 0.448, 0.3815, 0.8095], ["Si", 0.093, 0.5912, 0.8193]]}, "definitions": "The barrier for holes is the channel's valence edge less the insulator's, and that for electrons is the insulator's conduction edge less the channel's. By our own rule, the glass's valence edge passes over one filled level for every 20 anions, which in oxides usually puts it 0.2 to 0.7 eV under the highest, and with nitrogen can put it further. Its conduction edge passes over up to as many empty levels that are spread over fewer than ten atoms.", "run_times": ["r²SCAN and HSE06 on the channel's crystal (4 atoms): 11 s on 16 vCPUs (Intel Xeon).", "melt, quench and vibrations of the glass with PET-MAD, 6 runs (105 atoms): 986 to 1,504 s each on 4 vCPUs (Intel Xeon).", "r²SCAN relaxation of the glass in the DFT code, 6 runs (105 atoms): 162 to 919 s each on 16 vCPUs (AMD EPYC, Intel Xeon).", "levels of the glass in the DFT code, once with HSE06 and twice with dielectric-dependent PBE0, 6 runs (105 atoms): 546 to 1,003 s each on 16 vCPUs (AMD EPYC, Intel Xeon).", "melt and quench of the insulator on the channel with PET-MAD, 10 runs (288 atoms): 744 to 1,482 s each on 16 vCPUs (AMD EPYC, Intel Xeon).", "r²SCAN relaxation of the stack in the DFT code, 10 runs (378 atoms): 532 to 1,334 s each on 16 vCPUs (AMD EPYC, Intel Xeon)."]}